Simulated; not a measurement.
{"formula": "Cs3PbGe2Br9", "space_group": "P-3m1", "property": "relaxed structure and formation energy", "method": {"name": "r²SCAN+rVV10", "program": "our DFT code"}, "notes": ["A learned potential took the relaxation's first steps, and DFT finished it. No distortion of lower symmetry was looked for, except any that an order of spins or orbitals brings, so the crystal may be unstable against one.", "The values with spin–orbit coupling rest on a further run, with no atom moved. All the others leave it out. In our tests on six compounds, our DFT code and VASP differed by 0.01 eV per atom on average in the coupling's effect on the formation energy.", "The hull is built from a list of measured and predicted phases of these elements, in the same method. Most of those were relaxed by a learned potential and then loosely by DFT, which in a few left the potential's cell as it was.", "Without spin–orbit coupling, which lowers free atoms of Tl, Pb, Bi and Po, the cohesive energy is too high.", "A label such as Cs1 counts that element's sites, in the structure's order.", "The formation energy is relative to bcc Cs, fcc Pb, diamond Ge and solid Br₂.", "Our list of phases has no other structure of this formula, so none was compared.", "Its two gaps alone don't show whether spin–orbit coupling has inverted the bands.", "Without spin–orbit coupling, the gap in r²SCAN+rVV10 of a compound of Pb, Bi or Po can be far wider than the real one, as it is in PbTe and Bi₂Te₃.", "With spin–orbit coupling a gap in r²SCAN+rVV10 is usually too narrow, unless the bands are inverted, so it needn't be nearer the real one than the gap without."], "values": {"formation_energy_eV_per_atom": -1.305, "energy_above_hull_meV_per_atom": 18, "cohesive_energy_eV_per_atom": 3.1, "band_gap_eV": 0.97, "gap_is_direct": true, "least_direct_gap_eV": 0.97, "density_g_per_cm3": 4.59, "volume_Å3_per_atom": 35.44, "magnetic_order": "none", "formation_energy_with_spin_orbit_eV_per_atom": -1.286, "band_gap_with_spin_orbit_eV": 0.4, "least_direct_gap_with_spin_orbit_eV": 0.4, "dimensions_of_bonding": 3, "is_polar": false, "nearest_neighbours_Å": {"Ge–Br": 2.73, "Pb–Br": 2.94, "Cs–Br": 3.94}, "neighbours": {"Cs1": "12 Br (6 at 3.95 and 6 at 3.97 Å) [CsBr₁₂ cuboctahedron]", "Cs2": "12 Br (3 at 3.94, 6 at 3.97 and 3 at 4.04 Å) [CsBr₁₂ cuboctahedron]", "Pb": "6 Br at 2.94 Å [PbBr₆ octahedron]", "Ge": "6 Br (3 at 2.73 and 3 at 2.76 Å) [GeBr₆ octahedron]", "Br1": "2 Ge at 2.76 Å (180° apart) and 4 Cs (2 at 3.94 and 2 at 3.97 Å)", "Br2": "1 Ge at 2.73 Å, 1 Pb at 2.94 Å (Ge–Br–Pb 179°) and 4 Cs (1 at 3.95, 2 at 3.97 and 1 at 4.04 Å)"}, "lowest_mixture_of_other_formulas": [{"formula": "CsGeBr3", "space_group": "R3m", "share_of_atoms": 0.667, "formation_energy_eV_per_atom": -1.239, "structure_is_from": "the Materials Project"}, {"formula": "CsPbBr3", "space_group": "Pnma", "share_of_atoms": 0.333, "formation_energy_eV_per_atom": -1.491, "structure_is_from": "the Materials Project"}], "energy_above_that_mixture_meV_per_atom": 18}, "structure": {"cell": {"a": 7.94, "c": 9.739}, "sites": [["Cs", "1a", 0, 0, 0], ["Cs", "2d", "1/3", "2/3", 0.3289], ["Pb", "1b", 0, 0, 0.5], ["Ge", "2d", "1/3", "2/3", 0.8425], ["Br", "3e", 0.5, 0, 0], ["Br", "6i", 0.1732, 0.8268, 0.6761]], "relaxed_in": "r²SCAN+rVV10", "before_relaxation": {"source": "a calculated one from the Alexandria database", "space_group": "P-3m1", "cell": {"a": 8.102, "c": 9.943}, "sites": [["Cs", "1a", 0, 0, 0], ["Cs", "2d", "1/3", "2/3", 0.3266], ["Pb", "1b", 0, 0, 0.5], ["Ge", "2d", "1/3", "2/3", 0.8416], ["Br", "3e", 0.5, 0, 0], ["Br", "6i", 0.1733, 0.8267, 0.676]]}}, "notes_on_the_results": {"notes": ["Through its 6 Br, Pb shares corners with 6 Ge. Through its 6 Br, Ge shares corners with 3 Pb and 3 Ge (Ge–Br–Ge 180°). That count leaves out Cs.", "No moments survive from a start with parallel spins.", "The band gap is direct, at A."], "on_the_method": {"known_error": "On compounds with a large volume per atom in our tests, it missed measured formation enthalpies by 0.06 eV per atom and volumes by 1.7% on average. Its competing phases and elements may have used any of our builds. Put on one zero, their energies agreed within 0.13 meV per atom in nine of ten, but about one magnetic run in fifty ended in another state."}}, "run_times": {"relaxation_and_ground_state": ["The learned potential PET-MAD, first guess at the structure, which DFT may not use (15 atoms): 11 s on 4 vCPUs (Intel Xeon).", "Our DFT code, r²SCAN+rVV10 single point, 2 runs (15 atoms): 7 s (36 k-points) and 25 s (18 k-points, spin-polarised) on 4 vCPUs.", "Our DFT code, r²SCAN+rVV10 relaxation (15 atoms, 18 k-points, 6 steps): 14 s on 4 vCPUs (AMD EPYC).", "Our DFT code, r²SCAN+rVV10 relaxation, 2 runs (15 atoms): 8 s (36 k-points, 4 steps) and 8 s (100 k-points, 3 steps) on 16 vCPUs.", "Our DFT code, r²SCAN+rVV10 single point with band energies (15 atoms, 4×4×4 k-mesh, bands at 38 k-points): 15 s on 16 vCPUs (Intel Xeon).", "Our DFT code, r²SCAN+rVV10 single point with band energies (15 atoms, 4×4×4 k-mesh, bands at 3 k-points): 8 s on 4 vCPUs (AMD EPYC).", "Our DFT code, r²SCAN+rVV10+SOC single point with band energies, 2 runs (15 atoms, 36 k-points): 16 s (bands at 9 k-points) and 24 s (with a search for the band edges over many further k-points) on 16 vCPUs (Intel Xeon).", "Together these used 23 vCPU-minutes."]}}